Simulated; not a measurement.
{"formula": "NaPtUSe3", "space_group": "Cmcm", "property": "altermagnetism and spin splitting", "method": {"name": "r²SCAN", "program": "dft", "known_error": "Its classing of a given order agreed with a second analysis for all 137 antiferromagnets in our tests, so it is as sure as the calculated order and structure."}, "notes": ["The values leave out spin–orbit coupling.", "The remaining notes are on the crystal's structure and ground state.", "A partly filled 5f shell has several states in r²SCAN, and a calculation can end in one that is up to 0.1 eV per atom above the lowest, with another gap and another ranking of the magnetic orders.", "The moments on uranium are the spins alone, without the orbital moment, which opposes the spin and is usually as large or larger. The real moments on uranium, and their order, may be quite different, or they may vanish.", "r²SCAN puts the filled 5f levels of uranium too high and the empty ones too low, which can close a gap.", "r²SCAN can give a metal moments that are too large, or that the real one lacks, and can choose the wrong order."], "caution": "The crystal's structure or ground state is in some doubt; see the notes after the results.", "structure": {"cell": {"a": 3.921, "b": 14.133, "c": 10.486}, "sites": [["Na", "4c", 0, 0.2318, 0.25], ["Pt", "4c", 0, 0.525, 0.25], ["U", "4a", 0, 0, 0], ["Se", "4c", 0, 0.9151, 0.25], ["Se", "8f", 0, 0.3607, 0.5632]], "relaxed_in": "r²SCAN", "starting_structure": "a calculated one from the Alexandria database"}, "values": {"is_altermagnet": false, "largest_spin_moment_within_a_sphere_μB": 1.87, "best_other_order_less_best_altermagnet_meV_per_magnetic_atom": -53}, "ground_state": {"method": "r²SCAN", "program": "dft", "energy_above_hull_meV_per_atom": 87, "magnetic_order": "antiferromagnetic", "kind_of_order_is_decided_in_this_method": false}, "notes_on_the_results": {"notes": ["In the calculated order, spins are parallel out to 6.55 Å, and opposed in all of the U–U pairs at 7.33 Å and in none at 7.84 Å. The real crystal's pattern can be another.", "It isn't an altermagnet, since a translation takes one spin's atoms to the other's, which makes the two spins' bands the same at every k-point. Of the orders that were searched, the best altermagnet lies 53 meV per U higher. That compares the best order of each sort on the structure and k-points of the search's rougher runs, and so leaves out what each gains by relaxing.", "The remaining notes are on the crystal's structure and ground state.", "The magnetic order is undecided, since the lowest states are too close to rank with confidence."]}}